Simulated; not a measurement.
{"formula": "YCo6P4", "space_group": "P-6m2", "property": "magnetic moments under pressure", "method": {"name": "r²SCAN, from cells of slightly less and more volume with the shape and atoms relaxed, at 0 K", "program": "dft", "known_error": "In our tests of r²SCAN on three strongly magnetic metals, the net moment's fall with pressure was within 12% of the measured one in two of them, but three times too small in YFe₂, and in 29 crystals whose d ln m/d ln V was 1 or more, another meta-GGA found no magnetic order in half, and typically differed by a factor of two in the rest."}, "notes": ["The remaining notes are on the crystal's structure and ground state.", "r²SCAN puts the magnetic metals Cr, Fe and Co too low in energy beside many of their compounds, so one that has been made can seem unstable, most of all where that element is among its competing phases.", "r²SCAN can give a metal moments that are too large, or that the real one lacks, and can choose the wrong order."], "values": {"log_moment_slope_with_log_volume": 2.59, "hydrostatic_bulk_modulus_GPa": 199}, "structure": {"cell": {"a": 6.495, "c": 3.528}, "sites": [["Y", "1a", 0, 0, 0], ["Co", "3j", 0.533, 0.467, 0], ["Co", "3k", 0.203, 0.797, 0.5], ["P", "1c", "1/3", "2/3", 0], ["P", "3k", 0.8098, 0.1902, 0.5]], "relaxed_in": "r²SCAN", "starting_structure": "a calculated one from the Alexandria database"}, "ground_state": {"method": "r²SCAN", "program": "dft", "energy_above_hull_meV_per_atom": 33, "magnetic_order": "antiferromagnetic"}, "notes_on_the_results": {"notes": ["With 2% less and more volume (steps of 0.02 in ln V), and the shape and atoms relaxed, in the same magnetic order, the pressure changes by +4.18 and −3.76 GPa, which is a bulk modulus of 199 GPa. Each 1% of volume changes a by 0.33% and c by 0.35%.", "The integral of the spin density's size, which is 0.42 μB per atom, changes by −5.05% when squeezed and by +5.33% when stretched, so d ln m/d ln V is 2.59."]}, "run_times": {"this_property": ["r²SCAN relaxation in a fixed cell, 6 runs (22 atoms, 360 k-points, spin-polarised): from 52 s (2 steps) to 3.8 min (3 steps) on 16 vCPUs, summing to 15 min."]}}